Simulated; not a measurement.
{"material": "amorphous Ta₅₃Nb₄₇ oxide", "nominal_atomic_percent": {"Nb": 13.43, "O": 71.43, "Ta": 15.14}, "how_its_cells_were_made": "The learned potential PET-MAD-S 1.6 cooled 6 melts of about 98 atoms (starting temperature 3800 to 4400 K) at 83 to 98 K/ps, with its pressure corrected to DFT's, to 45% of their starting temperature, and then to 300 K in a few ps. VASP, in r²SCAN+rVV10 without spin, then relaxed each glass's atoms and volume at 0 K. Springs kept the hot anions from pairing. So fast a quench leaves more disorder than a real glass has, and the composition may really crystallise or unmix.", "cells": 6, "density": {"method": "The volume that VASP's r²SCAN+rVV10 gave after the learned potential's quench.", "known_error": "It was 4% from the measured density (root mean square) in 45 oxide glasses and dense films.", "caution": "Some of these results are doubtful; see the notes after them.", "g_per_cm3": 5.56, "notes_on_the_results": {"caution": ["In cell 3, 9.3% of the volume lies over 2.2 Å from any atom, where another cell of this glass has 1%. Such holes can put the density, the conductivity and the dielectric constants far under a dense film's."]}}, "thermal_conductivity": {"method": "Calculated by the harmonic theory of Allen and Feldman, in r²SCAN+rVV10 without spin, by our plane-wave PAW DFT code. That relaxed each cell's atoms again at its volume, to 0.003 eV/Å, and found its force constants by perturbation theory, at 500 eV and Γ. They were interpolated to 4×4×4 wavevectors, with the long-ranged forces of the Born charges. A mode's diffusivity sums its couplings to the others by the heat flux, and we gave that sum's delta function a Gaussian's standard deviation of 1.1 to 1.2 meV, which is four spacings of the lower half of the modes. The modes have Bose–Einstein statistics, and the structure is frozen at every temperature. Anharmonicity, the long free paths of sound waves, any electrons' heat and a film's interfaces are left out.", "known_error": "It usually reads low, and it failed its check on films. For about 55 bulk oxide glasses at room temperature, it gave a median 0.8 of the measured value, and 0.65 to 1.1 for eight in ten. About a quarter of those were measured as diffusivities, which we multiplied by our own heat capacities. For 19 oxide and nitride films the median was 0.8 too, but that range was 0.5 to 1.6, and it predicted the changes between one laboratory's films no better than assuming none. In–Zn and In–Ga–Zn oxides read 0.45 to 0.75, and no oxide of Hf or Zr could be checked. Other temperatures are nearly unchecked, and the cold values can be much lower still, as Si₃N₄'s was at 100 K.", "numerical_tests": "In tests on three to fourteen oxide cells each, other k-points, a higher cutoff or HSE06 moved the value at 300 K by under 2%. Twice the atoms moved Al₂O₃'s by 2%, and SiO₂'s by −1 ± 8%. VASP's force constants, with our own sum, agreed within 3% in two cells.", "at_300_k_w_per_m_k": 0.623, "its_standard_error_over_the_cells": 0.02, "by_cell_at_300_k_w_per_m_k": {"1": 0.693, "2": 0.638, "3": 0.598, "4": 0.589, "5": 0.629, "6": 0.587}, "thermal_diffusivity_at_300_k_mm2_per_s": 0.312, "by_temperature_w_per_m_k": {"100 K": 0.332, "150 K": 0.444, "200 K": 0.523, "250 K": 0.58, "300 K": 0.623, "400 K": 0.678, "500 K": 0.711, "600 K": 0.731}}, "minimum_thermal_conductivity": {"method": "Cahill and Pohl's formula, for comparison, with the speeds of sound from Voigt's averages of VASP's r²SCAN+rVV10 elastic constants. For those a learned potential proposed how the ions follow a strain.", "known_error": "For about 75 oxides and nitrides, the value at 300 K was a median 1.0 times the measured one, and 0.7 to 1.6 for eight in ten. Such cells' Young's moduli average about a fifth under the measured ones, so the speeds are probably a tenth low.", "longitudinal_and_transverse_speeds_km_per_s": [3.97, 2.2], "at_300_k_w_per_m_k": 0.71, "at_high_temperature_w_per_m_k": 0.76}, "thermodynamics": {"method": "Our harmonic sums over the same r²SCAN+rVV10 modes of our DFT code, at constant volume.", "known_error": "They weren't checked against measurements. They leave out anharmonicity, expansion, the glass transition and the configurational entropy.", "heat_capacity_j_per_g_k": {"100 K": 0.154, "150 K": 0.227, "200 K": 0.284, "250 K": 0.327, "300 K": 0.359, "400 K": 0.402, "500 K": 0.427, "600 K": 0.443}, "vibrational_entropy_at_300_k_j_per_k_and_mole_of_atoms": 20.1, "zero_point_energy_mev_per_atom": 71.7}, "vibrations": {"method": "Our sums over the same harmonic r²SCAN+rVV10 modes and Allen–Feldman diffusivities of our DFT code, with the cells pooled. A participation ratio is 1 where all atoms share a mode's energy equally.", "known_error": "They weren't checked against measurements. In four cells of various glasses, VASP's wavenumbers agreed within about 5 cm⁻¹ (root mean square). So small a cell describes the lowest band poorly, and overstates a localised mode's participation ratio.", "columns": ["per cent of the modes", "their mean diffusivity in mm²/s", "per cent of the conductivity at 300 K", "their mean participation ratio at Γ", "per cent of the infrared intensity at Γ, by the Born charges of every cell"], "by_wavenumber_per_cm": {"0 to 100": [10.5, 0.537, 24.3, 0.27, 0.8], "100 to 200": [17.4, 0.347, 25.2, 0.39, 5.3], "200 to 300": [16.9, 0.307, 20.1, 0.42, 12.0], "300 to 400": [13.9, 0.255, 12.3, 0.36, 12.2], "400 to 500": [12.2, 0.187, 6.9, 0.27, 12.2], "500 to 600": [7.4, 0.178, 3.3, 0.17, 16.3], "600 to 700": [9.0, 0.236, 4.3, 0.22, 30.6], "700 to 800": [3.6, 0.141, 0.8, 0.15, 6.2], "800 to 900": [4.0, 0.371, 1.9, 0.23, 2.5], "900 to 1000": [4.6, 0.204, 1.0, 0.16, 1.9], "1000 to 1100": [0.4, 0.031, 0.0, 0.09, 0.1]}}, "dielectric_response": {"method": "Perturbation theory in r²SCAN+rVV10 by our DFT code, on a shifted 2×2×2 mesh, with the ions' part from the harmonic modes at Γ. One soft mode can dominate that part in a cell, so these are medians over every cell.", "known_error": "These weren't themselves checked against measurements. In 356 oxide cells both constants were a median 2% above those of a method in VASP, whose static constant erred by about 25% against measured oxides. That one was 1.6 to 1.8 times too high for five of nine films with much La or Zr, and only 0.4 to 0.6 of the four highest measured constants, those of Nb₂O₅, SrTa₂O₆, LaLuO₃ and a bismuth borate.", "electronic_dielectric_constant": 4.12, "static_dielectric_constant": 19.7, "mean_born_charges_e": {"Nb": 6.11, "O": -2.46, "Ta": 6.24}}, "run_times": ["r²SCAN+rVV10 relaxation, perturbation theory with a field and Allen–Feldman sums in our DFT code, 6 runs (98 atoms): 490 to 1,000 s each on 16 vCPUs (AMD EPYC)."]}